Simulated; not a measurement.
{"formula": "BiInO4", "space_group": "P2/c", "property": "surface energy and band edges", "of": {"face": "(1 1 0)", "termination": "2 O, with BiIn at 0.60 Å beneath it as cut"}, "method": {"name": "r²SCAN on a slab, with HSE06 for the band edges that are marked so", "program": "dft", "known_error": "In our tests on ten faces, ionisation energies were on average 0.4 eV off in HSE06 and 0.8 in r²SCAN, and up to 1.1 and 1.7 too low (MgO), and seven faces' affinities 0.3 and 0.4 eV off on average, and up to 0.9 and 1.2; the surface energy is untested."}, "notes": ["The band edges given are the crystal's own.", "The surface stress is rough: in our test on one face of a metal, it went from 0.8 to 1.9 N/m with the mesh and the thickness.", "The cut breaks 4.8 Bi–O (2.05 Å) and 4.8 In–O (2.15 Å) bonds per nm², for the two new faces together.", "The slab is bare and stoichiometric. A learned potential (PET-OMat) chose its cut and starting positions, from which r²SCAN relaxed it, with its middle held. A reconstruction may have been missed.", "The remaining notes are on the crystal's structure and ground state.", "The gap of an oxide of Zn, Cd, In or tetravalent Sn in r²SCAN is often half the real one."], "caution": "Some of these results are doubtful; see the notes after them.", "structure": {"cell": {"a": 4.947, "b": 5.876, "c": 5.395, "beta": 91.66}, "sites": [["Bi", "2e", 0, 0.1746, 0.25], ["In", "2f", 0.5, 0.6725, 0.25], ["O", "4g", 0.2277, 0.0991, 0.9301], ["O", "4g", 0.2663, 0.3965, 0.4183]], "relaxed_in": "r²SCAN", "starting_structure": "a calculated one from the Open Quantum Materials Database", "slab": {"atoms": 60, "thickness_A": 18.9, "surface_cell": {"a": 5.39, "b": 7.68, "gamma": 88.9}}}, "values": {"surface_energy_J_per_m2": 1.33, "ionisation_energy_eV": 7.56, "electron_affinity_eV": 7.33, "ionisation_energy_hse06_eV": 8.46, "electron_affinity_hse06_eV": 7.35, "work_function_eV": 6.86, "gap_at_face_eV": 0.0, "tensile_surface_stress_averaged_over_directions_N_per_m": -0.8, "outer_atoms_move_out_from_slab_middle_A": {"O": -0.01}}, "ground_state": {"method": "r²SCAN", "program": "dft", "energy_above_hull_meV_per_atom": 28, "magnetic_order": "none"}, "notes_on_the_results": {"notes": ["The face has states of its own at the Fermi level. Moments or a larger reconstruction could open a gap and lower the energy.", "In the slab's middle the Fermi level lies 0.5 eV above the crystal's gap. In a thick crystal, charge would pass between the face and the inside and bend the bands, so the ionisation energy and the affinity may be too high by about as much.", "HSE06 was run on a mesh that is coarse for a slab with no gap, so its band edges are less sure.", "The surface stress isn't converged with thickness: a thinner slab gives -1.1 N/m.", "The values leave out spin–orbit coupling, which takes the crystal's gap from 0.23 to 0.26 eV, and can move both band edges.", "Another cut of this face, which the learned potential puts about as low or lower, wasn't calculated to the end or failed a check."]}, "run_times": {"this_property": ["The learned potential PET-OMat, first guess at the structure, which DFT may not use (12 atoms): 6 s on 4 vCPUs (AMD EPYC).", "The learned potential PET-OMat, screening and relaxations of candidate slabs, 3 runs (at most 128 atoms): from 46 s (1 face) to 5.9 min (14 faces) on 16 vCPUs (AMD EPYC), summing to 8.8 min.", "r²SCAN relaxation in a fixed cell, 8 runs (cell with vacuum): from 16 s (24 atoms, 25 k-points, 4 steps) to 2.4 min (60 atoms, 35 k-points, 6 steps) on 16 vCPUs (Intel Xeon), summing to 7.5 min.", "r²SCAN single point, 12 runs: from 13 s (36 atoms, 12 k-points, cell with vacuum) to 5.0 min (60 atoms, 88 k-points, cell with vacuum) on 16 vCPUs, summing to 16 min.", "r²SCAN single point, 4 runs: from 17 s (24 atoms, 12 k-points, cell with vacuum) to 24 s (12 atoms, 176 k-points) on 4 vCPUs (Intel Xeon), summing to 83 s.", "r²SCAN single point with band energies, 3 runs (cell with vacuum): from 42 s (36 atoms, 36 k-points, bands at 38 k-points) to 2.9 min (72 atoms, 64 k-points, bands at 20 k-points) on 16 vCPUs, summing to 5.2 min.", "r²SCAN single point with band energies, 2 runs (12 atoms, bands at 1 k-point): 11 s (126 k-points) and 15 s (112 k-points) on 4 vCPUs (Intel Xeon).", "HSE06 single point with band energies (12 atoms, 112 k-points, bands at 2 k-points): 27 s on 16 vCPUs (Intel Xeon).", "HSE06 single point, 3 runs (cell with vacuum): from 53 s (24 atoms, 12 k-points) to 3.5 min (48 atoms, 9 k-points) on 16 vCPUs, summing to 6.5 min.", "Together these used 12 vCPU-hours.", "These runs were for 4 cuts of its faces together."]}}